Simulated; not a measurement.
{"formula": "SrZnF4", "space_group": "I4_1/a", "property": "point defect", "of": {"defect": "Li on Zn's site"}, "method": {"name": "r²SCAN supercell at one k-point, searched from several starting structures in PBEsol, corrected for its size, and set against HSE06's band edges", "program": "VASP 6.6.1, with our DFT code for the band edges and the permittivity, and pydefect 0.10.1 for the correction", "known_error": "Twenty-four acceptors' levels were 0.26 eV from measured ones on average, and mostly too deep; formation energies were 0.5 eV off for Schottky and Frenkel pairs, nearly all in halides, and a like calculation of neutral oxygen vacancies was 0.8 eV off."}, "notes": ["Charges from +1 to −1 were calculated, in a supercell of 60 atoms whose images lie 10.4 Å apart. There, at one mean-value k-point, away from Γ, VASP relaxed eight defect structures with PBEsol, and then, with r²SCAN, the best at each charge that the defect held. A relaxation stops, often at its first step in the second functional, once it is predicted to gain under 4 meV more in the first or 8 meV in the second, and that gain is counted. One that runs out of steps may have up to 50 meV left. The size correction (after Kumagai and Oba) uses a static permittivity of 8.0 to 11.6 by axis.", "Only the nearest neighbours are listed, so longer bonds may be left out.", "The remaining notes are on the crystal's structure and ground state.", "The gap of a halide in r²SCAN is typically 25 to 35% too narrow, by our tests."], "caution": "Some of these results are doubtful; see the notes after them.", "structure": {"origin_choice": 2, "cell": {"a": 5.445, "c": 11.635}, "sites": [["Sr", "4a", 0, 0.25, 0.125], ["Zn", "4b", 0, 0.25, 0.625], ["F", "16f", 0.1638, -0.0036, 0.7103]], "relaxed_in": "r²SCAN", "starting_structure": "a measured one from the Crystallography Open Database"}, "values": {"stable_charges": null, "transition_levels": null, "formation_energy_with_fermi_level_at_valence_band_top_eV": null, "formation_energy_with_fermi_level_in_mid_gap_eV": null}, "ground_state": {"method": "r²SCAN", "program": "our DFT code", "energy_above_hull_meV_per_atom": 17, "magnetic_order": "none"}, "notes_on_the_results": {"notes": ["The band edges are HSE06's, by our DFT code, 7.6 eV apart. Aligned by the mean electrostatic potential, HSE06's valence-band top lies 1.23 eV below r²SCAN's, and its conduction-band bottom 0.48 eV above r²SCAN's, whose gap is 5.89 eV with the supercell's settings. Unless it is said below, a deep level stays put while those edges move, so its depth changes by that edge's shift.", "The defect's levels aren't settled, since at a charge of +1 a run didn't finish or didn't settle.", "The study goes on without counting those runs of the defect, so none of the numbers below is settled. As the Fermi level rises through the gap, the defect's charge goes from 0 to −1. (0/−1) lies 2.52 eV above the valence-band top and 5.08 eV below the conduction-band bottom: its hole traps itself on a single F (one with 1 Li and 2 Sr neighbours). That comes from the closed shell's own orbital, counted from the band edge, which avoids the self-interaction that spreads such a carrier. This level moves with that edge, so HSE06's shift is no part of its depth. A missing state could only deepen the acceptor level.", "At a charge of −1, it has 4 F at 1.93 to 1.97 Å, where Zn had 4 F at 1.92 Å. At a charge of 0 the defect has the trapped hole. 90% of its orbital is on one F, with 7% on another F nearby. The first F's bond to Li, of 1.93 Å, lengthens by 0.15 Å, and its 2 bonds to Sr, of 2.42 to 2.44 Å, lengthen by between 0.43 and 0.55 Å. The F moves 0.41 Å relative to those neighbours.", "Formation energy, not settled: −0.56 eV with the Fermi level in mid-gap (0.73 eV at the valence-band top and −4.36 eV at the conduction-band bottom), under the conditions of growth that favour the defect most, with chemical potentials, counted from the elements at 0 K, of −5.25 eV for Li and −5.59 eV for Zn, in equilibrium with F₂ gas at 1000 K and 1 bar, solid ZnF₂ from the Materials Project and solid LiF from the Materials Project. Where the energy is below zero, the defect would form until it had moved the Fermi level. These energies put the crystal 17 meV per atom above its competing phases of other formulas, which is within the functional's error, so it is taken as level with them, which narrows the chemical potentials' range or fixes them.", "At a charge of 0 the defect can capture an electron from the conduction-band bottom, which frees 5.08 eV. Its luminescence isn't settled, since its levels aren't, so these numbers are only for information. The atoms then move, by 5.8 amu^½ Å in mass-weighted distance, and give 2.45 eV to phonons, so the emission peaks at 2.64 eV. Of that relaxation, 0.75 eV is the correction for the cell's size, mostly for the ions' polarisation beyond it. The motion and its forces are only those within the cell. By the forces that set off that motion, the phonons' mean energy is 33 meV, and so the Huang–Rhys factor is 74. That makes the band 0.67 eV wide at half its height in the cold, and 0.89 eV at 300 K. The two states' parabolas cross 0.71 eV up, which is the classical barrier to capture without light. Any error in HSE06's gap passes into these energies.", "At a charge of +1 at least one starting structure didn't settle, or rearranged the whole cell, and is left out.", "Another form of this crystal is 2 meV per atom lower, so this one may be unstable to a distortion that this supercell can't hold."]}, "run_times": {"this_property": ["Our DFT code, r²SCAN single point (12 atoms, 75 k-points): 8 s on 4 vCPUs (AMD EPYC).", "Our DFT code, HSE06 single point with band energies (12 atoms, 32 k-points, bands at 1 k-point): 25 s on 16 vCPUs (AMD EPYC).", "Our DFT code, r²SCAN single point with band energies (12 atoms, 128 k-points, bands at 4 k-points): 9 s on 4 vCPUs (AMD EPYC).", "Our DFT code, r²SCAN DFPT Γ-point phonons, permittivity and Born charges with their ground state (12 atoms, 75 k-points, further k-points of its own for the field's response): 16 s on 16 vCPUs (AMD EPYC).", "pydefect, finite-size charge corrections, 16 runs: 2 to 3 s each on 4 vCPUs (AMD EPYC), summing to 41 s.", "Its runs, timed or not, include those on the perfect crystal, and any on an element, but not those behind its hull of competing phases."]}}